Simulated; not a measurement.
{"formula": "Zr3AuZn2", "space_group": "P4/mmm", "property": "optical response and colour of a metal", "method": {"name": "r²SCAN", "program": "dft", "known_error": "In our tests on 21 metals, its reflectance near 633 nm missed the measured one by 4 percentage points in the median, but by 19 to 28 in copper, TiN and AuAl₂, and in an earlier test by 38 in VN."}, "notes": ["The spectrum is that of independent particles, without local fields or spin–orbit coupling. The free electrons' damping isn't calculated, but taken as 0.1 eV. The transitions between bands are smeared by 0.1 eV, and their lifetimes, which would smooth peaks and dips, are left out.", "A reflectance is a flat surface's at normal incidence, and the colour is that of its mirror reflection in daylight. They and ε are means over polarisations. The film is free-standing and has that mean ε, and the sunlight is AM1.5G. The sphere is far smaller than the wavelength, and a value for a range is a mean over photon energy.", "The lowest plasmon is taken as the first energy at which ε₁ rises through zero with an ε₂ under 2, or under 5 if that zero is sharp. The strongest peak of energy loss can lie far higher. Over 8 eV ε₁ often grazes zero, so the plasmon can be many eV wide, and another zero could have counted. Its energy hasn't been tested against measurement."], "values": {"unscreened_plasma_energy_of_free_electrons_eV": 3.26, "least_unscreened_plasma_energy_over_polarisations_eV": 2.69, "polarisation_of_plasmon_and_onset": "across c", "lowest_plasmon_eV": 14.02, "interband_onset_eV": null, "reflectance_percent": {"450 nm": 47, "550 nm": 55, "633 nm": 59, "650 nm": 59}, "permittivity_at_633_nm": {"ε1": -2.6, "ε2": 24}, "interband_ε2": {"0.5 eV": 51, "0.75 eV": 47, "1 eV": 34, "1.25 eV": 31, "1.5 eV": 23, "2 eV": 23, "3 eV": 12, "5 eV": 7.8}, "plasmonic_quality_−ε1/ε2_at_633_nm": 0.11, "colour_CIELAB": {"L*": 79, "a*": 1, "b*": 7, "C*": 7}, "sunlight_absorbed_by_an_opaque_piece_percent": 43, "daylight_through_a_10_nm_film_percent": 25, "width_of_hyperbolic_range_eV": 0.0, "absorption_of_a_small_sphere_in_water_um2_per_um3": {"400 to 700 nm": 17, "700 to 1350 nm": 5.1}, "mean_interband_ε2_from_800_to_2500_nm": 36}, "structure": {"cell": {"a": 3.323, "c": 10.256}, "sites": [["Zr", "1a", 0, 0, 0], ["Zr", "2g", 0, 0, 0.3245], ["Au", "1d", 0.5, 0.5, 0.5], ["Zn", "2h", 0.5, 0.5, 0.1615]], "relaxed_in": "r²SCAN", "starting_structure": "a calculated one from the Alexandria database"}, "ground_state": {"method": "r²SCAN", "program": "dft", "energy_above_hull_meV_per_atom": 48, "magnetic_order": "none"}, "notes_on_the_results": {"notes": ["The free electrons' plasma energy is 3.26 eV (3.5 across c and 2.7 along c). The plasmon is given for light polarised across c, where the crystal conducts best. That polarisation's ε₁ first rises through zero at 0.86 eV, but with an ε₂ of 35 that is too damped to count as a plasmon. The lowest zero that is sharp, or has little loss, is the plasmon at 14.02 eV.", "Up to 8 eV, the mean ε₂ of the transitions between bands has a local peak of 8.6 at 6.8 eV. For light polarised across c, the ε₂ of the transitions between bands is already over 1 at 0.3 eV, the lowest energy that is looked at, so no onset is given. A clear window, in which it stays under 1 just above the plasmon, is looked for only where the plasmon lies under 5 eV.", "At 633 nm, depending on the polarisation, it reflects 60% across c and 57% along c, a contrast of 3 points.", "The absorption of a small sphere of it in water has no strong, clear peak between 0.5 and 5 eV, but rises to 52 μm² per μm³ by 5 eV. The sphere's plasmon needs ε₁ near −3.5 and a small ε₂.", "From 0.34 eV to 0.81 eV, ε₁ is negative for one polarisation and positive for another, and that is the widest of several such stretches. But to count as hyperbolic it has to be larger in size than ε₂ in both, and no such range is 0.05 eV wide. Within that stretch it comes nearest at 0.50 eV, where ε is −16 + 58i across c and 17 + 62i along c."]}, "run_times": {"this_property": ["r²SCAN single point with independent-particle optics (6 atoms, 486 k-points, 89 bands, k·p interpolation between the k-points): 50 s on 4 vCPUs (AMD EPYC)."]}}